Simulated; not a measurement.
{"title": "AsH₃(g) → AsH₂* + H*, at the two atoms of one dimer (bare Ge and bare Sn) on otherwise H-covered Ge(001)-2×1", "sort": "dissociative adsorption", "process": "epitaxy on Ge from the vapour, or its doping, pretreatment or contamination", "equation": "AsH₃(g) → AsH₂* + H*", "surface": "H-covered Ge(001)-2×1: rows of dimers, eight to a cell. Each dangling bond bears H, except at the reacting site. The site is the two atoms of one dimer (Ge and Sn), which are bare. What it costs to uncover a site isn't counted. In the equation, * marks a group on the surface.", "molecules": ["arsine"], "series": [{"series": "dissociative adsorption, as the site's atoms change (reaction: AsH₃(g) → AsH₂* + H*; crystal: Ge; face: (001)-2×1; cover of the other sites: H; site: the two atoms of one dimer)", "what_changes": "the site's atoms", "here": "at the two atoms of one dimer (bare Ge and bare Sn)"}, {"series": "dissociative adsorption, as the reaction changes (crystal: Ge; face: (001)-2×1; cover of the other sites: H; at the two atoms of one dimer (bare Ge and bare Sn))", "what_changes": "the reaction", "here": "AsH₃(g) → AsH₂* + H*"}, {"series": "dissociative adsorption, as the cover of the other sites changes (reaction: AsH₃(g) → AsH₂* + H*; crystal: Ge; face: (001)-2×1; at the two atoms of one dimer (bare Ge and bare Sn))", "what_changes": "the cover of the other sites", "here": "H"}], "method": {"slab": "The slab has 7 atomic layers, and was built at the bulk's r²SCAN+rVV10 lattice constants. Its lowest two layers are held, as is the underside's ending of H. The top's reconstruction and cover were chosen, and weren't tested against others. For this record DFT relaxed all but the 64 held atoms of the slab's 158 (SnGe₁₁₁H₄₆), in a periodic cell of 16.00 by 16.00 Å at 90° (2.56 nm²) that is 27.5 Å high.", "dft": "Plane-wave PAW DFT in our DFT code, with a cutoff of 510 eV (around which the plane waves fade out), the single k-point (0.25, 0.25), Gaussian smearing of 0.02 eV and a dipole correction. Each gas is one molecule in a box, at the same cutoff. Structures were converged on r²SCAN+rVV10's own forces, to 0.03 eV/Å unless a doubt says otherwise, by our optimiser, in which a learned potential only chooses the next point. Each energy is then a single point with a search for lower electronic states, magnetic ones included. The values in HSE06-D3(BJ), rev-vdW-DF2 and RPBE are such single points on r²SCAN+rVV10's structures, and not those methods' own minima or saddles. RPBE has no dispersion term, so can put a state that dispersion binds, as it does a large adsorbed molecule, far too high. The values on a finer k-mesh are single points on the same structures. VASP 6.6.1 repeated r²SCAN+rVV10's single points, with its own PAW datasets and a cutoff of 600 eV.", "search": "Paths were searched with the potential PET-MAD (PET-MAD-S 1.6, learned from r²SCAN without spin), with D3(BJ) added. From 2 choices of reacting atoms it relaxed 100 poses with the bonds half made, tried to climb from 16 of them to saddles, and drove the bonds from 10 other starts, and found 25 paths, repeats included. The choices were of these sorts: AsH₂ goes to the Ge atom and H to the Sn atom; AsH₂ goes to the Sn atom and H to the Ge atom. 6 of the lowest paths were then tried in DFT. The record gives one that runs downhill from the gas if there is one, and otherwise the lowest, preferring those without side reactions. Each saddle has a negative curvature in DFT, and was followed down on both sides. A lower path, or another reaction altogether, may exist. Any barrier between the gas and the path's start wasn't searched for in DFT.", "clusters": "A value “on a cluster” is the slab's in HSE06-D3(BJ), plus the named method's less HSE06-D3(BJ)'s on H15AsGe8Sn, which is cut from each structure around the reacting atoms, with H on its 12 cut bonds. A gas is its own cluster. Those runs are our DFT code's, all-electron and scalar-relativistic, with the functionals in x2c-TZVPPall with added diffuse functions, and with no counterpoise correction. Whatever the cluster leaves out, such as most of a molecule's binding by dispersion, stays the hybrid's. As a test of the cut, the change from r²SCAN+rVV10 to HSE06-D3(BJ) in the barrier differs by 0.06 eV between cluster and slab, or 8% of that value.", "zero_point_terms": "They are harmonic, from the vibrations of 10 atoms at and around the reacting bonds, with all the others held. Each is for r²SCAN+rVV10's own states, and needn't suit a method whose value is between others.", "warnings": "The optimiser's points go through the program's interface for dynamics, which can warn of a trajectory's energy whenever the search jumps to an unrelated structure. A real change of electronic state at a given structure shows against its single point, and is then listed as a doubt."}, "known_errors": ["This sort of step missed our check against measurements. Against 3 measured activation energies of hydrides' and HCl's sticking on Si(001) and Ge(001), with zero-point terms added and the lowest of our mechanisms for each, r²SCAN+rVV10 was off by 0.33 eV on average (98% of their mean size), and too low in each. On the same structures the error was 0.26 eV (77%) in HSE06-D3(BJ), 0.21 eV (62%) in rev-vdW-DF2, 0.19 eV (57%) in RPBE. An apparent activation energy of sticking is only a rough measure of the saddle's energy from the gas.", "In 94 random steps of this kind, a second search with two to four times the tries found a path more than 0.1 eV lower, or one with no barrier, in 6, where barriers averaged 1.0 eV. Six slower ones hadn't ended, and neither search can find a mechanism that wasn't among its routes.", "On our structures, mostly of non-metals, VASP's single points repeated 133 of r²SCAN+rVV10's barriers to 0.008 eV on average (1% of their mean size), and 159 reaction energies to 0.012 eV (1%). A finer k-mesh moved such values by under 0.01 eV on average (under 1%), and by 0.17 eV at most.", "Energies are electronic ones, extrapolated to no smearing, with no zero-point, thermal or entropy terms and no spin–orbit coupling. They hold for this slab and coverage, and the slab's size wasn't varied for this case."], "doubts": ["Some of these results are doubtful; see the notes after them."], "reacting_bonds": {"site_and_mechanism": "AsH₂ goes to the Ge atom and H to the Sn atom", "bonds_to_form": ["As159–Ge11", "H160–Sn12"], "bonds_to_break": ["As159–H160"]}, "outcome": "One saddle was found on the path.", "values": [{"quantity": "barrier", "definition": "The energy of the saddle less that of the path's start.", "eV": {"r²SCAN+rVV10": 0.79, "HSE06-D3(BJ)": 0.92, "rev-vdW-DF2": 0.83, "RPBE": 0.81, "ωB97M-V on a cluster": 1.17, "r²SCAN+rVV10 on a finer k-mesh": 0.79, "r²SCAN+rVV10 in VASP": 0.78}, "agreement": "The slab's 3 methods with dispersion span 0.13 eV, or 16% of r²SCAN+rVV10's value.", "zero_point_term_to_add_eV": {"r²SCAN+rVV10": -0.1}}, {"quantity": "saddle's energy from the gas", "definition": "The energy of the saddle less that of the reactants apart. It's negative where the saddle lies below the gas's level.", "eV": {"r²SCAN+rVV10": -0.01, "HSE06-D3(BJ)": -0.03, "rev-vdW-DF2": 0.19, "RPBE": 0.59, "ωB97M-V on a cluster": 0.3, "r²SCAN+rVV10 on a finer k-mesh": -0.01, "r²SCAN+rVV10 in VASP": -0.02}, "agreement": "The slab's 3 methods with dispersion lie on both sides of zero, and span 0.22 eV.", "zero_point_term_to_add_eV": {"r²SCAN+rVV10": -0.04}}, {"quantity": "reverse barrier", "definition": "The energy of the saddle less that of the path's end.", "eV": {"r²SCAN+rVV10": 1.54, "HSE06-D3(BJ)": 1.62, "rev-vdW-DF2": 1.35, "RPBE": 1.38, "ωB97M-V on a cluster": 1.98, "r²SCAN+rVV10 on a finer k-mesh": 1.54, "r²SCAN+rVV10 in VASP": 1.52}, "agreement": "The slab's 3 methods with dispersion span 0.27 eV, or 18% of r²SCAN+rVV10's value.", "zero_point_term_to_add_eV": {"r²SCAN+rVV10": -0.06}}, {"quantity": "adsorption energy", "definition": "The energy of the path's start less that of the reactants apart. It's negative where the gas binds. In that state Ge11–As159 formed already, though none of the step's bonds has parted. Only places near the reacting sites were searched.", "eV": {"r²SCAN+rVV10": -0.79, "HSE06-D3(BJ)": -0.95, "rev-vdW-DF2": -0.63, "RPBE": -0.21, "ωB97M-V on a cluster": -0.87, "r²SCAN+rVV10 on a finer k-mesh": -0.79, "r²SCAN+rVV10 in VASP": -0.8}, "agreement": "The slab's 3 methods with dispersion agree on the sign, and span 0.32 eV, or 41% of r²SCAN+rVV10's value. RPBE, without dispersion, has the same sign as r²SCAN+rVV10.", "zero_point_term_to_add_eV": {"r²SCAN+rVV10": 0.07}}, {"quantity": "reaction energy", "definition": "The energy of the path's end less that of the reactants apart. It's negative where the step releases energy. The product is the minimum in which this path ends, and may not be the lowest.", "eV": {"r²SCAN+rVV10": -1.54, "HSE06-D3(BJ)": -1.65, "rev-vdW-DF2": -1.16, "RPBE": -0.78, "ωB97M-V on a cluster": -1.68, "r²SCAN+rVV10 on a finer k-mesh": -1.54, "r²SCAN+rVV10 in VASP": -1.54}, "agreement": "The slab's 3 methods with dispersion agree on the sign, and span 0.49 eV, or 32% of r²SCAN+rVV10's value. RPBE, without dispersion, has the same sign as r²SCAN+rVV10.", "zero_point_term_to_add_eV": {"r²SCAN+rVV10": 0.02}}, {"quantity": "reaction energy to the lowest product found", "definition": "The same equation's energy, to the lowest product of a separate search over sites and conformers, which a learned potential proposed and DFT relaxed. No path to that product was calculated. This case's series take this value. Its route or site, before it relaxed: AsH₂ goes to the Sn atom and H to the Ge atom. In it Ge11 is bonded to H160, Ge27, Ge23 and Sn12; Sn12 is bonded to Ge24, Ge28, As159 and Ge11; As159 is bonded to H162, H161 and Sn12; H160 is bonded to Ge11.", "eV": {"r²SCAN+rVV10": -1.7, "HSE06-D3(BJ)": -1.78, "rev-vdW-DF2": -1.31, "RPBE": -1.0, "r²SCAN+rVV10 on a finer k-mesh": -1.7, "r²SCAN+rVV10 in VASP": -1.69}, "agreement": "The slab's 3 methods with dispersion agree on the sign, and span 0.47 eV, or 28% of r²SCAN+rVV10's value. RPBE, without dispersion, has the same sign as r²SCAN+rVV10."}], "rate_constants": {"about": "log₁₀ of rates in s⁻¹ over one saddle at one site, by harmonic transition-state theory. Each takes its method's energies, and r²SCAN+rVV10's quantum vibrations of the atoms that the zero-point terms cover, with those under 50 cm⁻¹ raised to that. The spread is that of the methods with dispersion. It isn't the whole error, since tunnelling, other paths, anharmonic motion and the other atoms' entropy are left out. None is given where a barrier is too low for the theory, or from a molecule that the method binds by under 3kT. They haven't been checked against measurements, and aren't rates of growth or etching.", "tables": [{"of": "From the gas over the saddle. It's for a free site and an ideal gas at 1 Torr, and holds while adsorbed molecules mostly desorb again. None is given where they would mostly fill the site.", "rates": [{"celsius": 300, "log10_per_second": {"r²SCAN+rVV10": 2.1, "HSE06-D3(BJ)": 2.3, "rev-vdW-DF2": 0.3, "RPBE": -3.2, "ωB97M-V on a cluster": -0.7}, "spread_in_decades": 3.0}, {"celsius": 400, "log10_per_second": {"r²SCAN+rVV10": 2.1, "HSE06-D3(BJ)": 2.3, "rev-vdW-DF2": 0.6, "RPBE": -2.4, "ωB97M-V on a cluster": -0.2}, "spread_in_decades": 2.5}, {"celsius": 500, "log10_per_second": {"r²SCAN+rVV10": 2.1, "HSE06-D3(BJ)": 2.3, "rev-vdW-DF2": 0.8, "RPBE": -1.8, "ωB97M-V on a cluster": 0.1}, "spread_in_decades": 2.2}]}, {"of": "From the path's start over the saddle. The molecule can desorb instead, so this doesn't rank gases by how readily they react.", "rates": [{"celsius": 300, "log10_per_second": {"r²SCAN+rVV10": 6.1, "HSE06-D3(BJ)": 4.9, "rev-vdW-DF2": 5.7, "RPBE": 5.9, "ωB97M-V on a cluster": 2.7}, "spread_in_decades": 3.4}, {"celsius": 400, "log10_per_second": {"r²SCAN+rVV10": 7.0, "HSE06-D3(BJ)": 6.0, "rev-vdW-DF2": 6.7, "RPBE": null, "ωB97M-V on a cluster": 4.1}, "spread_in_decades": 2.9}, {"celsius": 500, "log10_per_second": {"r²SCAN+rVV10": 7.7, "HSE06-D3(BJ)": 6.8, "rev-vdW-DF2": 7.4, "RPBE": null, "ωB97M-V on a cluster": 5.2}, "spread_in_decades": 2.5}]}, {"of": "Backwards from the path's end over the saddle.", "rates": [{"celsius": 300, "log10_per_second": {"r²SCAN+rVV10": -0.4, "HSE06-D3(BJ)": -1.2, "rev-vdW-DF2": 1.2, "RPBE": 1.0, "ωB97M-V on a cluster": -4.3}, "spread_in_decades": 5.5}, {"celsius": 400, "log10_per_second": {"r²SCAN+rVV10": 1.5, "HSE06-D3(BJ)": 0.9, "rev-vdW-DF2": 2.9, "RPBE": 2.7, "ωB97M-V on a cluster": -1.8}, "spread_in_decades": 4.7}, {"celsius": 500, "log10_per_second": {"r²SCAN+rVV10": 3.0, "HSE06-D3(BJ)": 2.4, "rev-vdW-DF2": 4.2, "RPBE": 4.0, "ωB97M-V on a cluster": 0.1}, "spread_in_decades": 4.1}]}]}, "states": {"about": "All of these are r²SCAN+rVV10's, unless a key names another method. An atom's number is its place in the cell, and a bonded neighbour is any atom within about 1.3 times the sum of the covalent radii, which at a saddle can be a mere contact. Energies count from the surface before the step, with any arriving gas far away. An imaginary wavenumber is from DFT's curvature along a direction that the optimiser's model gave, so its size is a lower limit. Stiff vibrations are the harmonic ones above 1300 cm⁻¹, of the atoms around the reacting bonds alone. Bader's charges are left out where their basins were doubtful, and on a slab with covalent bonds between like atoms, where their signs can mislead. Löwdin's are on another scale, and are too positive by the electrons that their orbitals miss, as their mean shows. A slab's gap and edges are those of the whole thin slab at its k-points, surface states and underside included, so they aren't the material's own. Those points omit Γ, so they can overstate even the slab's gap, and serve only to compare states. Where a molecule has no bound empty level, its LUMO is a state of its box. The dipole is the whole cell's, and is positive where its positive end is on top.", "in_order": [{"state": "the surface before the step", "is": "a minimum", "bonded_neighbours_Å": {"Ge11": "Ge23 2.43, Ge27 2.43, Sn12 2.73", "Sn12": "Ge28 2.71, Ge24 2.71, Ge11 2.73"}, "loewdin_charges_e": {"Ge11": 0.16, "Sn12": 0.08, "mean of all atoms": 0.03}, "gap_eV": {"r²SCAN+rVV10": 1.05, "HSE06-D3(BJ)": 1.43}, "band_edges_from_the_vacuum_eV": {"r²SCAN+rVV10": {"highest_filled": -5.06, "lowest_empty": -4.02}, "HSE06-D3(BJ)": {"highest_filled": -5.22, "lowest_empty": -3.79}}, "dipole_e_Å": 0.17}, {"state": "the arriving gas", "is": "a molecule of AsH₃", "lengths_Å": {"As159–H160": 1.52}, "stiff_vibrations_per_cm": [2189, 2204, 2204], "bonded_neighbours_Å": {"As159": "H162 1.52, H161 1.52, H160 1.52", "H160": "As159 1.52"}, "loewdin_charges_e": {"As159": 0.09, "H160": 0.03, "mean of all atoms": 0.04}, "homo_lumo_gap_eV": {"r²SCAN+rVV10": 6.79, "HSE06-D3(BJ)": 6.85}}, {"state": "the path's start", "is": "a minimum", "energy_eV": -0.79, "lengths_Å": {"As159–Ge11": 2.53, "H160–Sn12": 4.67, "As159–H160": 1.5}, "stiff_vibrations_per_cm": [2201, 2242, 2257], "bonded_neighbours_Å": {"Ge11": "Ge23 2.46, Ge27 2.46, As159 2.53, Sn12 2.78", "Sn12": "Ge28 2.71, Ge24 2.71, Ge11 2.78", "As159": "H160 1.50, H162 1.50, H161 1.51, Ge11 2.53", "H160": "As159 1.50"}, "loewdin_charges_e": {"Ge11": 0.01, "Sn12": 0.04, "As159": 0.41, "H160": 0.06, "mean of all atoms": 0.03}, "gap_eV": {"r²SCAN+rVV10": 1.71, "HSE06-D3(BJ)": 2.09}, "dipole_e_Å": 0.61}, {"state": "the saddle", "is": "a saddle", "energy_eV": -0.01, "lengths_Å": {"As159–Ge11": 2.48, "H160–Sn12": 2.17, "As159–H160": 1.72}, "angles_deg": {"H160–As159–Ge11": 85, "As159–H160–Sn12": 120}, "imaginary_wavenumber_per_cm": 791, "stiff_vibrations_per_cm": [2033, 2245], "bonded_neighbours_Å": {"Ge11": "Ge27 2.43, Ge23 2.44, As159 2.48, Sn12 2.72", "Sn12": "H160 2.17, Ge24 2.66, Ge28 2.66, Ge11 2.72", "As159": "H162 1.50, H161 1.53, H160 1.72, Ge11 2.48", "H160": "As159 1.72, Sn12 2.17"}, "loewdin_charges_e": {"Ge11": -0.02, "Sn12": 0.08, "As159": 0.23, "H160": 0.03, "mean of all atoms": 0.03}, "gap_eV": {"r²SCAN+rVV10": 1.72, "HSE06-D3(BJ)": 2.09}, "dipole_e_Å": 0.45}, {"state": "the path's end", "is": "a minimum", "energy_eV": -1.54, "lengths_Å": {"As159–Ge11": 2.45, "H160–Sn12": 1.72, "As159–H160": 4.35}, "stiff_vibrations_per_cm": [1847, 2154, 2167], "bonded_neighbours_Å": {"Ge11": "As159 2.45, Ge23 2.45, Ge27 2.45, Sn12 2.68", "Sn12": "H160 1.72, Ge24 2.61, Ge28 2.61, Ge11 2.68", "As159": "H162 1.52, H161 1.52, Ge11 2.45", "H160": "Sn12 1.72"}, "loewdin_charges_e": {"Ge11": 0.01, "Sn12": 0.33, "As159": 0.04, "H160": -0.07, "mean of all atoms": 0.03}, "gap_eV": {"r²SCAN+rVV10": 1.78, "HSE06-D3(BJ)": 2.17}, "dipole_e_Å": 0.17}]}, "structures": {"about": "Positions in Å of the reacting groups and the atoms that hold them, with the vacuum along +z. The slab is periodic in its plane, so two bonded atoms may be printed a cell apart. The minima and saddles are r²SCAN+rVV10's.", "the path's start": "Ge11 8.89 8.00 15.19; Sn12 11.54 8.00 16.01; Ge23 8.11 5.97 14.04; Ge24 11.90 6.07 14.15; Ge27 8.10 10.03 14.04; Ge28 11.90 9.93 14.15; As159 7.40 8.02 17.23; H160 7.60 6.97 18.28; H161 5.92 7.90 17.03; H162 7.44 9.24 18.10", "the saddle": "Ge11 8.78 8.00 15.19; Sn12 11.44 7.99 15.79; Ge23 8.09 5.95 14.07; Ge24 11.91 5.99 14.11; Ge27 8.08 10.05 14.07; Ge28 11.92 10.01 14.13; As159 8.62 7.95 17.66; H160 10.32 7.70 17.63; H161 7.40 7.55 18.51; H162 8.66 9.41 18.02", "the path's end": "Ge11 8.60 8.00 15.40; Sn12 11.27 8.00 15.54; Ge23 8.11 6.00 14.08; Ge24 11.91 5.93 14.08; Ge27 8.10 10.00 14.08; Ge28 11.91 10.07 14.08; As159 7.57 7.87 17.61; H160 11.89 8.00 17.14; H161 6.20 8.26 17.07; H162 7.91 9.32 17.92"}, "notes_on_the_results": {"doubts": ["Another proposed path, which might be lower, came to nothing in DFT. It reacted in another way first."]}, "run_times": ["relaxations with the learned potential PET-MAD and D3(BJ) (158 atoms): 48 s on 8 vCPUs (AMD EPYC).", "r²SCAN+rVV10 relaxation in our DFT code, with the learned potential PET-MAD choosing the steps, 9 runs (158 to 162 atoms): 99 to 1,624 s each on 16 vCPUs (AMD EPYC, Intel Xeon).", "r²SCAN+rVV10 single point in our DFT code, with a search for lower electronic states, 12 runs (158 to 162 atoms): 179 to 1,249 s each on 16 vCPUs (AMD EPYC, Intel Xeon).", "search for the step's paths with the learned potential PET-MAD and D3(BJ) (162 atoms): 1,751 s on 16 vCPUs (Intel Xeon).", "r²SCAN+rVV10 relaxation of a molecule in our DFT code, with the learned potential PET-MAD choosing the steps (4 atoms): 14 s on 8 vCPUs (AMD EPYC).", "r²SCAN+rVV10 single point of a molecule in our DFT code, with a search for lower electronic states, 2 runs (4 atoms): 15 s each on 8 vCPUs (AMD EPYC).", "r²SCAN+rVV10 search for saddles and their ends in our DFT code, with the learned potential PET-MAD choosing the steps (162 atoms): 18,072 s on 16 vCPUs (Intel Xeon).", "search for the lowest product with the learned potential PET-MAD and D3(BJ) (162 atoms): 205 s on 16 vCPUs (Intel Xeon).", "rev-vdW-DF2 single point in our DFT code, with a search for lower electronic states, 2 runs (158 to 162 atoms): 201 to 657 s each on 16 vCPUs (AMD EPYC, Intel Xeon).", "RPBE single point in our DFT code, with a search for lower electronic states, 2 runs (158 to 162 atoms): 213 to 321 s each on 16 vCPUs (AMD EPYC, Intel Xeon).", "HSE06-D3(BJ) single point in our DFT code, with a search for lower electronic states, 2 runs (158 to 162 atoms): 40 to 49 s each on one H100.", "ωB97M-V single point in our DFT code, with a search for lower electronic states (162 atoms): 130 s on one H100.", "r²SCAN+rVV10 single point in our DFT code, with a search for lower electronic states, 2 runs (158 to 162 atoms): 502 to 716 s each on 60 vCPUs (AMD EPYC).", "rev-vdW-DF2 single point of a molecule in our DFT code, with a search for lower electronic states (4 atoms): 11 s on 8 vCPUs (AMD EPYC).", "RPBE single point of a molecule in our DFT code, with a search for lower electronic states (4 atoms): 7 s on 8 vCPUs (AMD EPYC).", "HSE06-D3(BJ) single point of a molecule in our DFT code, with a search for lower electronic states (4 atoms): 12 s on 8 vCPUs (AMD EPYC).", "rev-vdW-DF2 single points on 3 structures in our DFT code, with a search for lower electronic states (162 atoms): 754 s on 16 vCPUs (AMD EPYC).", "RPBE single points on 3 structures in our DFT code, with a search for lower electronic states (162 atoms): 2,006 s on 16 vCPUs (Intel Xeon).", "HSE06-D3(BJ) single points on 3 structures in our DFT code, with a search for lower electronic states (162 atoms): 133 s on one H100.", "r²SCAN+rVV10 single points on 3 structures in our DFT code, with a search for lower electronic states (162 atoms): 1,443 s on 60 vCPUs (AMD EPYC).", "r²SCAN+rVV10 force constants by finite differences in our DFT code, 4 runs (158 to 162 atoms): 1,089 to 2,818 s each on 16 vCPUs (AMD EPYC, Intel Xeon, Intel Xeon 6975P-C).", "r²SCAN+rVV10 force constants by finite differences in our DFT code (4 atoms): 38 s on 8 vCPUs (AMD EPYC).", "single points of a molecule or a capped cluster in HSE06-D3(BJ), ωB97M-V, r²SCAN+rVV10, in a triple-zeta basis, in our DFT code, 2 runs (4 to 21 atoms): 3 to 44 s each on 8 vCPUs (AMD EPYC, AMD EPYC 9755).", "single points of a molecule or a capped cluster in HSE06-D3(BJ), ωB97M-V, r²SCAN+rVV10, in a triple-zeta basis, in our DFT code, 3 runs (25 atoms): 70 to 74 s each on 16 vCPUs (Intel Xeon)."]}